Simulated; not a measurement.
{"formula": "K2TlUTe4", "space_group": "P2/m", "property": "electric field gradients and quadrupole couplings", "method": {"name": "r²SCAN+rVV10", "program": "dft", "known_error": "In our tests on 74 crystals, none a known magnet or with a U, 83 quadrupole couplings lay typically 10% from the measured ones, but small ones can be far off, and in four salts with nearly degenerate d orbitals Fe's Mössbauer splittings were mostly 1.6 to 3 times too large."}, "notes": ["The gradients are for atoms at rest. Vzz is the tensor's principal value of largest size. A coupling is the size of eQVzz/h, for the isotope's tabulated quadrupole moment Q (Stone, IAEA, INDC(NDS)-0833, 2021). A site's number counts its element's sites in the structure's order.", "Spin–orbit coupling is left out, which can move the gradients at and beside Tl, U and Te. In our tests it moved some heavy elements' by next to nothing, and Bi's in Bi₂Se₃ by over half.", "We haven't compared a gradient at Tl with measurement, so the known error doesn't cover it.", "The gradients are those of the magnetic state, whose order, uneven filling of the orbitals or slight distortion can give a site a gradient or an asymmetry that the structure's symmetry forbids. Where it makes a site's atoms differ, the largest is given. An NQR line leaves out the hyperfine field of that order, which would split it.", "The remaining notes are on the crystal's structure and ground state.", "A partly filled 5f shell has several states in r²SCAN, and a calculation can end in one that is up to 0.1 eV per atom above the lowest, with another gap and another ranking of the magnetic orders. In our tests, r²SCAN's volumes for metals with moments on uranium ran from 4% too small to 7% too large.", "DFT can miss strong correlation in the 5f bands of uranium, so the real states at the Fermi level may be quite different.", "r²SCAN+rVV10 can give a metal moments that are too large, or that the real one lacks, and can choose the wrong order."], "caution": "Some of these results are doubtful; see the notes after them.", "structure": {"cell": {"a": 8.387, "b": 4.538, "c": 8.122, "beta": 107.7}, "sites": [["K", "1a", 0, 0, 0], ["K", "1f", 0, 0.5, 0.5], ["Tl", "1e", 0.5, 0.5, 0], ["U", "1g", 0.5, 0, 0.5], ["Te", "2m", 0.2882, 0, 0.7377], ["Te", "2n", 0.2887, 0.5, 0.2805]], "relaxed_in": "r²SCAN+rVV10", "starting_structure": "a calculated one from the Alexandria database"}, "values": {"sites": {"K1": {"Vzz_1e21_V_per_m2": -0.63, "asymmetry": 0.54, "Vzz_axis": "at 40° to its shortest bond (to Te)", "isotope": "39K", "quadrupole_coupling_size_MHz": 0.924, "highest_NQR_line_MHz": 0.484}, "K2": {"Vzz_1e21_V_per_m2": -1.11, "asymmetry": 0.19, "Vzz_axis": "at 42° to its shortest bond (to Te)", "isotope": "39K", "quadrupole_coupling_size_MHz": 1.62, "highest_NQR_line_MHz": 0.813}, "Tl": {"Vzz_1e21_V_per_m2": 4.99, "asymmetry": 0.29}, "U": {"Vzz_1e21_V_per_m2": null}, "Te1": {"Vzz_1e21_V_per_m2": -12.3, "asymmetry": 0.44}, "Te2": {"Vzz_1e21_V_per_m2": -5.16, "asymmetry": 0.78}}}, "ground_state": {"method": "r²SCAN+rVV10", "program": "dft", "energy_above_hull_meV_per_atom": 49, "magnetic_order": "antiferromagnetic", "kind_of_order_is_decided_in_this_method": false}, "notes_on_the_results": {"notes": ["In 10²¹ V/m², Vzz comes out as −6.59 (asymmetry 0.07) at U. That isn't given as a value, since the f shell may be partly filled, and this calculation can't be relied on for which of its orbitals are filled.", "At Tl, Te1 and Te2, a coarser mesh of k-points may change the gradient by up to a quarter, or by 0.04 × 10²¹ V/m² where it is small.", "The remaining notes are on the crystal's structure and ground state.", "The ground state's moments on uranium are the spins alone, without the orbital moments that spin–orbit coupling brings. The real moments on uranium, and their order, may be quite different, and in many such metals they vanish.", "The magnetic order is undecided, since the lowest states are too close to rank with confidence."]}, "run_times": {"this_property": ["r²SCAN+rVV10 single point with electric field gradients, 2 runs (16 atoms, spin-polarised): 3.4 min (168 k-points) and 5.3 min (324 k-points) on 16 vCPUs (Intel Xeon)."]}}